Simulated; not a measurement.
{"formula": "Ca2Ir4Ga3Al", "space_group": "P-4m2", "property": "plasma frequency and Fermi velocity", "method": {"name": "r²SCAN", "program": "The DFT code and BoltzTraP2 26.3.1", "known_error": "In our tests on 28 metals, its plasma frequencies missed the measured ones by 13% in the median and were mostly too high, most of all in the magnets Fe and FeSn, at 1.7 and 2.6 times the measured."}, "notes": ["BoltzTraP2 interpolated the bands from 720 irreducible k-points. The sums over the Fermi surface are at 300 K, without spin–orbit coupling. The plasma frequency is Drude's, unscreened. All electrons are taken to have one mean free path λ, which isn't calculated. Correlations that make electrons heavier are left out."], "values": {"plasma_frequency_eV": 3.87, "rms_fermi_velocity_1e5_m_per_s": 5.82, "resistivity_times_mean_free_path_1e-16_ohm_m2": 19.8, "lowest_plasma_frequency_eV": 2.6, "highest_plasma_frequency_eV": 4.37, "resistivity_times_mean_free_path_along_best_axis_1e-16_ohm_m2": 15.7, "resistivity_times_mean_free_path_along_worst_axis_1e-16_ohm_m2": 41.2}, "structure": {"cell": {"a": 4.214, "c": 10.201}, "sites": [["Ca", "2g", 0, 0.5, 0.2374], ["Ir", "1a", 0, 0, 0], ["Ir", "1b", 0.5, 0.5, 0], ["Ir", "2g", 0, 0.5, 0.6294], ["Ga", "1c", 0.5, 0.5, 0.5], ["Ga", "2g", 0, 0.5, 0.8723], ["Al", "1d", 0, 0, 0.5]], "relaxed_in": "r²SCAN", "starting_structure": "a calculated one from the Alexandria database"}, "ground_state": {"method": "r²SCAN", "program": "dft", "energy_above_hull_meV_per_atom": 35, "magnetic_order": "none"}, "notes_on_the_results": {"notes": ["The plasma frequency is 4.37 eV in the ab plane and 2.60 along c, with a root mean square of 3.87. On their own k-mesh, these sums have 0.31 states per eV and atom at the Fermi level.", "The resistivity times λ is 15.7 × 10⁻¹⁶ Ω m² in the ab plane and 41.2 along c, with a harmonic mean of 19.8."]}, "run_times": {"this_property": ["r²SCAN single point with band energies (10 atoms, 256 k-points, bands at 50 k-points): 27 s on 4 vCPUs (AMD EPYC).", "r²SCAN single point with band energies, 6 runs (10 atoms, 256 k-points): from 14 s (bands at 126 k-points) to 33 s (bands at 320 k-points) on 16 vCPUs (AMD EPYC), summing to 2.5 min.", "BoltzTraP2, band interpolation and Boltzmann transport, 4 runs (10 atoms, 8 bands): from 4 s (50 irreducible k-points) to 6 s (720 irreducible k-points) on 4 vCPUs (AMD EPYC), summing to 19 s.", "Together these used 42 vCPU-minutes."]}}